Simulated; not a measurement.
{"formula": "NiTiO3", "space_group": "R-3", "property": "the gap and the moments in a hybrid functional", "method": {"name": "a hybrid functional, starting from the crystal as relaxed in r²SCAN+U (U = 2.4 eV on Ni and 1.4 eV on Ti)", "program": "dft", "settings": {"hybrid": "r2SCANh"}, "run_in": "r²SCANh", "as_run": ["The DFT code calculated the crystal as relaxed in r²SCAN+U, with no atom moved and in its magnetic order, in r²SCANh, which has 10% exact exchange at every range, with the rest of exchange and correlation from r²SCAN."], "in_general": "Bands and any moments are made self-consistent in the hybrid from the ground state's magnetic order, with atoms held and without spin–orbit coupling. The less a crystal screens, the more exact exchange it needs. In our tests against 125 nonmagnetic solids' measured gaps, HSE06 was mostly nearer where PBE0 gave under 5 eV, which averaged 0.5 too wide. PBE0 was nearer above. Beyond 6.5 eV both fell short. The DFT code gives the levels and the moments, and our own scripts find the band edges among them."}, "notes": ["The DFT code calculated the crystal as relaxed in r²SCAN+U, with no atom moved and in its magnetic order, in r²SCANh, which has 10% exact exchange at every range, with the rest of exchange and correlation from r²SCAN."], "structure": {"cell": {"a": 5.042, "c": 13.797}, "sites": [["Ni", "6c", 0, 0, 0.1496], ["Ti", "6c", 0, 0, 0.356], ["O", "18f", 0.0157, 0.7015, 0.2533]], "relaxed_in": "r²SCAN+U (U = 2.4 eV on Ni and 1.4 eV on Ti)", "starting_structure": "a measured one from the Crystallography Open Database"}, "values": {"band_gap_by_r²SCANh_in_eV": 3.8}, "notes_on_the_results": {"notes": ["Band gap (r²SCANh): 3.80 eV, direct. That is in the zone of the magnetic cell, which is twice as large as the crystal's primitive cell and folds its bands. r²SCAN+U's own gap is 3.27 eV, and direct.", "Moments in r²SCANh: Ni 1.69 (1.69 before) μB, with a net moment of 0.00 μB per formula unit."]}, "run_times": {"this_calculation": ["r²SCANh single point with band energies (20 atoms, 32 k-points, bands at 3 k-points, spin-polarised): 4.9 min on 16 vCPUs (Intel Xeon)."]}}